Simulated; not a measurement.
{"formula": "SrLaPt", "space_group": "Pmmn", "property": "optical response and colour of a metal", "method": {"name": "r²SCAN+rVV10", "program": "dft", "known_error": "In our tests on 21 metals, its reflectance near 633 nm missed the measured one by 4 percentage points in the median, but by 19 to 28 in copper, TiN and AuAl₂, and in an earlier test by 38 in VN."}, "notes": ["The spectrum is that of independent particles, without local fields or spin–orbit coupling. The free electrons' damping isn't calculated, but taken as 0.1 eV. The transitions between bands are smeared by 0.1 eV, and their lifetimes, which would smooth peaks and dips, are left out.", "A reflectance is a flat surface's at normal incidence, and the colour is that of its mirror reflection in daylight. They and ε are means over polarisations. The film is free-standing and has that mean ε, and the sunlight is AM1.5G. The sphere is far smaller than the wavelength, and a value for a range is a mean over photon energy.", "Local fields would change ε most for light polarised perpendicular to its layers. r²SCAN+rVV10 misplaces the f levels of La, so the transitions from or to them are unreliable.", "The lowest plasmon is taken as the first energy at which ε₁ rises through zero with an ε₂ under 2, or under 5 if that zero is sharp. The strongest peak of energy loss can lie far higher. Over 8 eV ε₁ often grazes zero, so the plasmon can be many eV wide, and another zero could have counted. Its energy hasn't been tested against measurement."], "structure": {"origin_choice": 2, "cell": {"a": 4.409, "b": 5.789, "c": 8.595}, "sites": [["Sr", "2a", 0.25, 0.25, 0.1272], ["La", "2a", 0.25, 0.25, 0.5957], ["Pt", "2b", 0.25, 0.75, 0.6319]], "relaxed_in": "r²SCAN+rVV10", "starting_structure": "a calculated one from the Open Quantum Materials Database"}, "values": {"unscreened_plasma_energy_of_free_electrons_eV": 3.23, "least_unscreened_plasma_energy_over_polarisations_eV": 2.58, "polarisation_of_plasmon_and_onset": "along b", "lowest_plasmon_eV": 10.7, "interband_onset_eV": null, "reflectance_percent": {"450 nm": 35, "550 nm": 59, "633 nm": 59, "650 nm": 59}, "permittivity_at_633_nm": {"ε1": -6.1, "ε2": 10}, "interband_ε2": {"0.5 eV": 36, "0.75 eV": 30, "1 eV": 37, "1.25 eV": 28, "1.5 eV": 18, "2 eV": 9.7, "3 eV": 3.5, "5 eV": 5.0}, "plasmonic_quality_−ε1/ε2_at_633_nm": 0.6, "colour_CIELAB": {"L*": 80, "a*": -7, "b*": 22, "C*": 23}, "sunlight_absorbed_by_an_opaque_piece_percent": 42, "daylight_through_a_10_nm_film_percent": 48, "width_of_hyperbolic_range_eV": 0.0, "absorption_of_a_small_sphere_in_water_um2_per_um3": {"400 to 700 nm": 40, "700 to 1350 nm": 6.3}, "mean_interband_ε2_from_800_to_2500_nm": 30}, "ground_state": {"method": "r²SCAN+rVV10", "program": "dft", "energy_above_hull_meV_per_atom": 36, "magnetic_order": "none"}, "notes_on_the_results": {"notes": ["The free electrons' plasma energy is 3.23 eV (3.3 along a, 3.7 along b and 2.6 along c). The plasmon is given for light polarised along b, where the crystal conducts best. That polarisation's ε₁ first rises through zero at 0.77 eV, but with an ε₂ of 26 that is too damped to count as a plasmon. The lowest zero that is sharp, or has little loss, is the plasmon at 10.70 eV. By axis, the lowest plasmons are: none under 8 eV (a zero at 0.72 eV is too damped) along a, none under 8 eV (a zero at 0.77 eV is too damped) along b and 7.57 eV (a zero at 0.40 eV is too damped) along c.", "Up to 8 eV, the mean ε₂ of the transitions between bands has local peaks of 37 at 1.0 eV and 7.6 at 3.8 eV. For light polarised along b, the ε₂ of the transitions between bands is already over 1 at 0.3 eV, the lowest energy that is looked at, so no onset is given. A clear window, in which it stays under 1 just above the plasmon, is looked for only where the plasmon lies under 5 eV.", "At 633 nm, by axis, ε is −7.4 + 9.1i along a, −3.3 + 12i along b and −7.7 + 9.0i along c. Depending on the polarisation, it reflects 62% along a, 52% along b and 63% along c, a contrast of 11 points.", "Between 0.5 and 5 eV, a small sphere of it in water absorbs with its most prominent peak at 2.56 eV, where its cross-section for each volume is 67 μm² per μm³ and ε is −2.6 + 2.8i for the polarisation that absorbs most. By 5 eV that cross-section has risen further, to 91. The sphere's plasmon needs ε₁ near −3.5 and a small ε₂.", "From 3.77 eV to 4.85 eV, ε₁ is negative for one polarisation and positive for another, and that is the widest of several such stretches. But to count as hyperbolic it has to be larger in size than ε₂ in both, and no such range is 0.05 eV wide. Within that stretch it comes nearest at 4.30 eV, where ε is 2.3 + 5.5i along a, −3.8 + 8.6i along b and 2.0 + 6.2i along c."]}, "run_times": {"this_property": ["r²SCAN+rVV10 single point with independent-particle optics (6 atoms, 280 k-points, 103 empty bands): 30 min on 4 vCPUs (AMD EPYC)."]}}